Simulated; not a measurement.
{"formula": "Cu3CrTe3S", "space_group": "R3m", "property": "band gap", "method": {"name": "HSE06, without phonons or spin–orbit coupling", "program": "dft", "known_error": "In our tests HSE06 left no gap in two magnets that are measured to have one of about 1 eV or more."}, "notes": ["The calculation keeps the crystal's symmetry, so it could miss a gap that needs orbitals or charges to order, or atoms to pair.", "The remaining notes are on the crystal's structure and ground state.", "Without a U, r²SCAN can turn an insulating sulfide or selenide with moments into a metal, as r²SCAN did GaV₄S₈ in our tests, though most such metals had no gap in HSE06 either.", "r²SCAN can give a metal moments that are too large, or that the real one lacks, and can choose the wrong order."], "caution": "The crystal's structure or ground state is in some doubt; see the notes after the results.", "structure": {"cell": {"a": 8.085, "c": 10.224}, "sites": [["Cu", "9b", 0.1588, 0.8412, 0], ["Cr", "3a", 0, 0, 0.1693], ["Te", "9b", 0.1728, 0.8272, 0.2522], ["S", "3a", 0, 0, 0.9521]], "relaxed_in": "r²SCAN", "starting_structure": "a calculated one, made by putting other elements into a structure from the Materials Project or the Crystallography Open Database and relaxing it with the learned potential PET-OMat"}, "values": {"band_gap_eV": 0.0}, "ground_state": {"method": "r²SCAN", "program": "dft", "energy_above_hull_meV_per_atom": 95, "band_gap_eV": 0.0, "band_gap_with_spin_orbit_eV": 0.0, "magnetic_order": "antiferromagnetic"}, "notes_on_the_results": {"notes": ["The remaining notes are on the crystal's structure and ground state.", "In its magnetic order, a distortion strains the crystal by up to 1.7%, which is averaged out in the structure that is given."]}, "run_times": {"this_property": ["HSE06 single point with band energies, 2 runs (16 atoms, 48 k-points, bands at 5 k-points, spin-polarised): 75 to 92 s each on 32 vCPUs (AMD EPYC).", "PBEsol+U single point, 2 runs (16 atoms, 9 k-points, spin-polarised): 12 s each on 4 vCPUs (AMD EPYC).", "PBEsol+U search for the lowest filling of the orbitals (16 atoms, 9 k-points, spin-polarised, light settings): 16 s on 4 vCPUs (AMD EPYC).", "Together these used 92 vCPU-minutes."]}}